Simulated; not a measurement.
{"material": "amorphous SiO₂/largely crystalline HfO₂ with an oxide layer of 75% Po and 25% Ra", "family": "dipole layers between amorphous silica and largely crystalline hafnia", "design": {"dopant": "Ra", "codopant": "Po", "share": 75}, "added_cations_1e14_per_cm2": {"Po": 5.44, "Ra": 1.81}, "method": "Learned potentials made this structure. NEP89 quenched the two films, and PET-MAD relaxed them, and then, with every mass set to 25 u, melted the middle of the stack at 5000 K, held it at 3200 K for 4.5 ps, cooled it to 1400 K in 9 ps and then to 100 K, and relaxed it. r²SCAN at 500 eV (PAW, Γ point, dipole correction) then relaxed it for up to 12 steps, towards 0.12 eV/Å. Atoms tagged 0 stayed where the potentials put them, and those tagged 2 moved as one body. The undoped stacks' and crystalline oxides' values were calculated beforehand in the DFT code, with the same PAW files. A threshold shift is the vacuum step of a blank, which is the same stack with a layer of HfO₂, less this stack's.", "check_against_measurements": "This method missed its check: for six elements, differences between mean shifts were 0.32 V off, where 0.25 was allowed and predicting no change gives 0.44. That supports a large change's direction, and not its size. The other quantities are unchecked. No measured shift was compared for Po. No measured shift was compared for Ra.", "limits": "There is no silicon channel, gate metal or fixed charge, and the layer was put at the interface by hand. The potentials have no explicit long-range electrostatics. PET-MAD's energies favour large dipoles more than r²SCAN's do, so it probably exaggerates differences between layers. The slab's free faces can set its gap. The melt's height is fixed by an assumed volume for each oxide, which the added thickness mostly repeats.", "note": "This is one small glass. Its step scatters from glass to glass by 0.6 to 1.2 V, depending on the layer, so only the mean of many is a prediction. A state's shares are as the DFT code divides it among the atoms, and another division would give other shares.", "zero_of_the_shifts": "The blank only adds HfO₂ to HfO₂, which should shift nothing, yet its vacuum step lies 0.26 ± 0.05 V from that of the stack with no layer, for an unknown cause. So the zero of these shifts is unsure by about that much, and those from the blank were mostly more negative than the measured ones.", "threshold_shift_of_all_cells_V": {"mean": -1.266, "standard_error": 0.074, "cells": 126, "mean_from_the_stack_with_no_layer": -0.997}, "r2SCAN": {"vacuum_step_hafnia_less_silica_eV": -0.2, "slab_gap_eV": 2.78, "highest_filled_state_shares": {"O": 0.95, "Si": 0.0, "Hf": 0.05, "Ra": 0.0, "Po": 0.0}, "lowest_empty_state_shares": {"O": 0.46, "Si": 0.02, "Hf": 0.01, "Ra": 0.01, "Po": 0.5}, "threshold_shift_V": -1.182, "largest_force_left_eV_per_angstrom": 0.22, "dopants": {"Po": {"effective_coordination_number": 3.72, "oxygen_bond_angstrom": 2.094, "share_of_its_oxygens_on_Si": 0.39, "share_of_its_oxygens_on_Hf": 0.33}, "Ra": {"effective_coordination_number": 6.63, "oxygen_bond_angstrom": 2.922, "share_of_its_oxygens_on_Si": 0.5, "share_of_its_oxygens_on_Hf": 0.5}}, "Si_O_Si_bridges": 43, "oxygens_on_one_Si": 10, "O_O_bonds": 0}, "structure_from_the_learned_potentials": {"cell_angstrom": [10.5, 10.5, 30.0], "elements": "O O O O O O O O Si O Si O O O Si O Si O O Si O Si O O Si Si Si O O O Si O O O Si O Si O O O Si O O O O O O O O Si Si Si Si O Si O O O O Si O O Si O Si O Si O O O Si Si Hf O O Hf Hf O O O O Hf O O O O O Hf O Hf O O O O Hf O O Hf O Hf O Hf O O O O O O Hf O O O O Hf Hf Hf O Hf O O Hf O O O Hf O Hf O O O Hf Hf O O Hf O Hf O O O Hf O Hf O Ra Ra O O Po O O O O Po O O O O O Po Po Po O Po O O", "tags": "0010101011011011001010000001111001010101011010001010001011110011101010112121222212122121111211212112121222112222121121221121221221221121111212111111111111111111111111", "positions_angstrom": [[5.346, 7.885, 5.676], [6.791, 5.822, 6.077], [0.664, 5.887, 11.74], [0.037, 2.566, 6.892], [6.701, 3.338, 12.487], [3.437, 4.273, 8.311], [8.95, 4.447, 12.043], [1.665, 0.792, 5.924], [2.663, 9.612, 12.5], [5.906, 0.454, 10.269], [1.586, 2.216, 6.686], [7.322, 4.557, 10.151], [8.78, 7.156, 11.218], [2.336, 8.826, 7.422], [7.454, 0.637, 9.785], [1.857, 3.603, 10.252], [7.77, 0.373, 6.524], [4.191, 5.452, 6.052], [7.787, 0.406, 14.568], [1.474, 7.513, 7.899], [4.905, 1.596, 12.447], [8.383, 5.905, 6.346], [7.542, 0.557, 8.12], [5.347, 9.317, 7.872], [9.937, 8.491, 6.136], [5.214, 8.133, 8.987], [2.143, 9.734, 6.061], [1.005, 2.848, 15.247], [3.474, 9.603, 13.873], [4.033, 8.033, 10.03], [0.002, 2.604, 16.575], [5.153, 6.782, 8.071], [8.458, 3.424, 8.211], [1.661, 3.964, 12.872], [2.932, 2.97, 9.126], [3.418, 10.405, 11.243], [5.375, 6.476, 6.474], [7.096, 8.689, 12.501], [8.534, 5.994, 7.971], [2.406, 8.084, 11.981], [9.028, 3.075, 6.713], [8.283, 9.842, 10.451], [9.892, 5.123, 9.814], [8.937, 9.77, 6.225], [3.094, 5.718, 11.165], [9.098, 7.178, 5.599], [3.725, 9.862, 5.62], [1.899, 6.135, 7.119], [0.401, 1.101, 17.158], [8.52, 4.809, 9.081], [4.177, 2.193, 13.75], [2.922, 4.879, 6.88], [5.168, 9.394, 6.244], [10.449, 7.977, 7.59], [7.677, 8.391, 11.01], [0.84, 8.941, 5.357], [6.574, 7.997, 9.901], [4.288, 3.862, 13.858], [8.034, 2.0, 10.584], [1.809, 4.725, 11.448], [6.382, 10.398, 5.811], [2.355, 1.893, 8.072], [2.769, 7.267, 10.67], [4.062, 2.226, 10.0], [1.235, 2.627, 13.672], [8.192, 1.866, 6.016], [4.549, 1.023, 10.982], [2.261, 3.598, 6.088], [1.656, 7.26, 9.484], [8.988, 4.465, 5.861], [9.637, 5.744, 11.291], [7.782, 3.474, 11.331], [3.982, 2.477, 24.218], [1.699, 2.455, 19.107], [2.693, 4.23, 24.588], [5.546, 7.77, 19.175], [1.316, 4.229, 23.118], [0.194, 9.479, 22.822], [7.974, 5.972, 22.628], [7.968, 9.474, 22.627], [6.908, 2.508, 19.083], [3.978, 9.477, 24.219], [6.802, 7.674, 20.933], [5.447, 5.978, 22.82], [5.132, 7.727, 24.639], [6.817, 4.293, 20.957], [2.72, 9.477, 22.636], [5.592, 4.157, 19.281], [1.631, 9.522, 18.943], [0.301, 4.242, 19.358], [6.882, 9.406, 19.027], [7.938, 7.726, 24.58], [5.741, 7.408, 16.989], [5.218, 7.052, 14.12], [1.315, 7.73, 23.12], [10.464, 7.966, 17.036], [2.687, 0.727, 24.59], [2.991, 9.487, 20.447], [1.572, 7.719, 20.909], [3.984, 5.977, 24.216], [9.37, 0.708, 20.792], [6.567, 4.229, 23.113], [4.164, 0.68, 20.628], [10.379, 7.73, 24.643], [5.134, 4.228, 24.641], [2.69, 7.73, 24.591], [8.944, 2.616, 16.175], [1.589, 4.31, 20.971], [9.227, 9.477, 24.211], [2.724, 5.981, 22.635], [0.196, 2.479, 22.822], [5.443, 9.479, 22.823], [4.105, 4.193, 20.718], [9.229, 2.478, 24.212], [5.711, 0.736, 19.155], [0.352, 0.801, 19.339], [5.13, 0.728, 24.643], [3.073, 2.428, 20.508], [7.937, 0.73, 24.576], [10.377, 0.728, 24.64], [0.305, 7.724, 19.188], [2.606, 1.765, 13.621], [7.94, 4.23, 24.589], [6.938, 4.995, 14.691], [6.56, 0.729, 23.111], [7.971, 2.486, 22.628], [8.222, 9.492, 20.518], [0.199, 5.98, 22.827], [10.381, 4.227, 24.642], [1.616, 0.688, 20.989], [1.314, 0.729, 23.118], [9.228, 5.976, 24.214], [9.674, 2.505, 19.081], [9.37, 7.782, 20.681], [6.563, 7.729, 23.11], [4.381, 5.928, 18.927], [2.987, 5.984, 20.489], [4.105, 7.764, 20.647], [9.6, 9.575, 18.892], [2.722, 2.475, 22.636], [8.26, 6.003, 20.529], [5.444, 2.479, 22.822], [8.261, 2.487, 20.546], [9.333, 4.257, 20.832], [2.907, 10.387, 16.39], [2.947, 4.991, 16.647], [4.37, 9.491, 18.728], [0.48, 3.972, 17.311], [6.963, 1.986, 15.685], [7.919, 8.078, 15.335], [5.792, 4.4, 17.129], [6.95, 5.988, 18.935], [10.347, 1.993, 13.093], [9.738, 0.04, 13.168], [6.832, 0.705, 20.931], [6.437, 0.678, 17.104], [4.721, 1.608, 15.138], [4.421, 2.453, 18.831], [1.127, 10.194, 12.486], [5.742, 5.157, 13.132], [6.196, 8.791, 14.39], [7.104, 5.915, 16.714], [9.677, 5.969, 19.006], [9.182, 9.438, 16.573], [10.473, 9.852, 14.927], [1.694, 6.02, 18.888]]}, "structure_after_r2SCAN": {"cell_angstrom": [10.5, 10.5, 30.0], "elements": "O O O O O O O O Si O Si O O O Si O Si O O Si O Si O O Si Si Si O O O Si O O O Si O Si O O O Si O O O O O O O O Si Si Si Si O Si O O O O Si O O Si O Si O Si O O O Si Si Hf O O Hf Hf O O O O Hf O O O O O Hf O Hf O O O O Hf O O Hf O Hf O Hf O O O O O O Hf O O O O Hf Hf Hf O Hf O O Hf O O O Hf O Hf O O O Hf Hf O O Hf O Hf O O O Hf O Hf O Ra Ra O O Po O O O O Po O O O O O Po Po Po O Po O O", "tags": "0010101011011011001010000001111001010101011010001010001011110011101010112121222212122121111211212112121222112222121121221121221221221121111212111111111111111111111111", "positions_angstrom": [[5.346, 7.885, 5.676], [6.791, 5.822, 6.077], [0.755, 5.878, 11.699], [0.037, 2.566, 6.892], [6.93, 3.386, 12.628], [3.437, 4.273, 8.311], [9.125, 4.406, 11.993], [1.665, 0.792, 5.924], [2.798, 9.637, 12.512], [5.982, 0.502, 10.269], [1.586, 2.216, 6.686], [7.377, 4.522, 10.205], [8.816, 7.122, 11.197], [2.336, 8.826, 7.422], [7.524, 0.623, 9.796], [1.878, 3.613, 10.233], [7.77, 0.373, 6.524], [4.191, 5.452, 6.052], [8.266, 0.879, 14.493], [1.474, 7.513, 7.899], [4.946, 1.914, 12.281], [8.383, 5.905, 6.346], [7.542, 0.557, 8.12], [5.347, 9.317, 7.872], [9.937, 8.491, 6.136], [5.214, 8.133, 8.987], [2.143, 9.734, 6.061], [1.17, 3.276, 15.142], [3.59, 9.588, 13.887], [3.977, 8.156, 9.948], [0.189, 3.12, 16.481], [5.153, 6.782, 8.071], [8.458, 3.424, 8.211], [2.095, 4.073, 12.796], [2.932, 2.97, 9.126], [3.61, 10.427, 11.3], [5.375, 6.476, 6.474], [7.027, 8.532, 12.499], [8.534, 5.994, 7.971], [2.482, 8.113, 11.984], [9.028, 3.075, 6.713], [8.291, 9.802, 10.465], [9.927, 5.137, 9.755], [8.937, 9.77, 6.225], [3.188, 5.792, 11.011], [9.098, 7.178, 5.599], [3.725, 9.862, 5.62], [1.899, 6.135, 7.119], [0.521, 1.569, 17.005], [8.52, 4.809, 9.081], [4.474, 2.355, 13.745], [2.922, 4.879, 6.88], [5.168, 9.394, 6.244], [10.449, 7.977, 7.59], [7.672, 8.352, 11.033], [0.84, 8.941, 5.357], [6.56, 7.971, 9.91], [4.655, 4.011, 14.005], [8.142, 1.97, 10.619], [1.951, 4.789, 11.37], [6.382, 10.398, 5.811], [2.355, 1.893, 8.072], [2.778, 7.34, 10.632], [4.1, 2.202, 9.889], [1.534, 2.832, 13.663], [8.192, 1.866, 6.016], [4.632, 1.098, 10.944], [2.261, 3.598, 6.088], [1.62, 7.306, 9.488], [8.988, 4.465, 5.861], [9.724, 5.742, 11.248], [7.909, 3.446, 11.377], [4.328, 2.986, 24.023], [2.011, 2.95, 18.912], [3.039, 4.739, 24.393], [5.873, 8.262, 19.018], [1.662, 4.738, 22.923], [0.54, 9.988, 22.626], [8.32, 6.481, 22.432], [8.315, 9.983, 22.432], [7.229, 3.019, 18.898], [4.325, 9.986, 24.023], [7.136, 8.165, 20.729], [5.793, 6.487, 22.625], [5.479, 8.236, 24.444], [7.152, 4.818, 20.741], [3.066, 9.986, 22.44], [5.909, 4.644, 19.087], [1.936, 10.03, 18.769], [0.633, 4.762, 19.181], [7.216, 9.864, 18.827], [8.284, 8.235, 24.384], [6.171, 7.806, 16.627], [5.231, 7.011, 14.211], [1.662, 8.239, 22.924], [10.794, 8.463, 16.91], [3.034, 1.236, 24.394], [3.323, 9.991, 20.258], [1.929, 8.227, 20.714], [4.33, 6.486, 24.021], [9.702, 1.216, 20.616], [6.914, 4.737, 22.918], [4.5, 1.18, 20.411], [10.725, 8.239, 24.448], [5.481, 4.736, 24.445], [3.036, 8.239, 24.396], [9.128, 3.263, 16.1], [1.945, 4.81, 20.771], [9.573, 9.986, 24.015], [3.07, 6.49, 22.439], [0.543, 2.988, 22.627], [5.789, 9.988, 22.628], [4.446, 4.699, 20.513], [9.575, 2.987, 24.016], [6.044, 1.232, 18.955], [0.658, 1.314, 19.177], [5.476, 1.237, 24.447], [3.394, 2.927, 20.31], [8.283, 1.239, 24.38], [10.723, 1.237, 24.444], [0.646, 8.204, 19.033], [2.884, 1.932, 13.861], [8.286, 4.739, 24.393], [7.418, 5.434, 14.488], [6.906, 1.238, 22.915], [8.317, 2.995, 22.432], [8.544, 9.994, 20.335], [0.546, 6.489, 22.632], [10.728, 4.735, 24.446], [1.967, 1.197, 20.791], [1.66, 1.238, 22.922], [9.575, 6.485, 24.018], [9.988, 3.025, 18.904], [9.708, 8.288, 20.496], [6.909, 8.238, 22.914], [4.715, 6.444, 18.709], [3.325, 6.487, 20.3], [4.46, 8.266, 20.472], [9.898, 10.096, 18.696], [3.068, 2.984, 22.441], [8.589, 6.504, 20.345], [5.79, 2.988, 22.627], [8.586, 3.003, 20.36], [9.674, 4.772, 20.651], [2.958, 10.672, 16.22], [3.288, 5.5, 16.443], [4.697, 9.955, 18.525], [0.76, 4.483, 17.155], [7.284, 2.38, 15.502], [8.246, 8.421, 15.119], [6.168, 4.837, 16.913], [7.283, 6.506, 18.703], [10.72, 2.172, 12.973], [9.984, 0.292, 13.135], [7.167, 1.199, 20.712], [6.931, 1.129, 16.992], [5.216, 1.589, 14.928], [4.748, 2.961, 18.627], [1.318, 10.308, 12.41], [6.008, 5.314, 13.125], [6.288, 8.739, 14.526], [7.565, 6.226, 16.551], [9.971, 6.473, 18.801], [9.467, 9.891, 16.506], [10.787, 10.241, 14.884], [2.011, 6.527, 18.721]]}, "run_times": ["melt and quench of 2 cells with the learned potential PET-MAD, 64 runs (166 atoms): 2,063 to 6,003 s each on 4 vCPUs (AMD EPYC, Intel Xeon).", "r²SCAN relaxation, 128 runs (166 atoms): 557 to 3,109 s each on 16 vCPUs (AMD EPYC, Intel Xeon).", "HSE06 single point, 4 runs (166 atoms): 847 to 1,569 s each on 16 vCPUs (AMD EPYC, Intel Xeon)."]}